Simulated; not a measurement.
{"formula": "CoRu3", "space_group": "P6_3/mmc", "property": "magnetocrystalline anisotropy and orbital moments", "method": {"name": "r²SCAN with spin–orbit coupling, in the projected form, by second variation, summed by tetrahedra", "program": "dft", "known_error": "On 20 ferromagnetic metals in our tests, given their measured structures and orders, it had the measured easy direction for 16 and the anisotropy constant within a factor of two for 10, but another order can reverse its sign. r²SCAN has no unique form for spins that can tilt. On 60 random magnets with small cells, in the DFT code but with smearing, older PAW data and coarser k-meshes, the spin–orbit part in its multicollinear form, which we trust less, differed from the projected form's by a median of 21%, and had the other sign for 6. In the projected form, second variation came within 10% of self-consistent runs for 56 of the 58 of those that had both."}, "notes": ["The anisotropy is for 0 K, and includes the dipolar energy. We haven't tested the orbital moments against measurements.", "The remaining notes are on the crystal's structure and ground state.", "r²SCAN puts the magnetic metals Cr, Fe and Co too low in energy beside many of their compounds, so one that has been made can seem unstable, most of all where that element is among its competing phases.", "r²SCAN can give a metal moments that are too large, or that the real one lacks, and can choose the wrong order."], "values": {"anisotropy_constant_MJ_per_m3": 0.12, "anisotropy_energy_meV_per_magnetic_atom": 0.038, "easy_axis": "c", "hard_axis": "b", "direction_is_clear_of_the_k_point_error": true, "orbital_moments_μB": {"spins along c": {"Co": 0.061, "Ru": 0.002}, "spins along [210]": {"Co": 0.052, "Ru": 0.0}}}, "structure": {"cell": {"a": 5.31, "c": 4.185}, "sites": [["Co", "2c", "1/3", "2/3", 0.25], ["Ru", "6h", 0.8295, 0.659, 0.25]], "relaxed_in": "r²SCAN", "starting_structure": "a calculated one from the Open Quantum Materials Database"}, "ground_state": {"method": "r²SCAN", "program": "dft", "energy_above_hull_meV_per_atom": 128, "magnetic_order": "antiferromagnetic"}, "notes_on_the_results": {"notes": ["In the calculated order, spins are opposed in 2/3 of the Co–Co pairs at 3.71 Å and in none at 4.18 Å. The real crystal's pattern can be another.", "Spin–orbit coupling is added to the collinear state by second variation. In r²SCAN the spin moments within atomic spheres are Co ±1.36; Ru ±0.07 and ±0.04 μB.", "The easiest direction is c. Spins along [210] cost 0.0383 meV per magnetic atom more, and along b, the hardest, 0.1384. The barrier between the first two is K = 0.120 MJ/m³, to within about 0.033 from the k-points and how they are summed. The order has less symmetry than the crystal, and this is for the domain whose spins are reversed by the shortest step along [110] and kept by that along b.", "In meV per magnetic atom, the energy along [210] less that along c is made of +0.0386 from spin–orbit coupling in second variation with smearing, −0.0042 from removing the smearing and +0.0040 from the dipolar fields between the atoms (without a sample's shape). Half the change in each element's spin–orbit energy is Co −0.0642, Ru +0.0960. That splits what two elements cause together equally between them, and would add up to the first part if second order were exact.", "Orbital moments are means over a site's atoms, projected on orthogonalised (Löwdin) atomic orbitals, in second variation, and positive where parallel to the atom's spin.", "The dipolar part is summed over the spin density of the run without spin–orbit coupling. It leaves out each atom's field on itself, taking an atom to be all the points that lie nearest to it. With touching spheres as the atoms, it would be +0.0041 meV per magnetic atom, in place of +0.0040.", "In its projected form, r²SCAN sees the spin density only along the direction that is being tested, so a tilt of the spins away from that direction has no exchange field.", "The finest k-mesh has 1,728 points. The directions' energies are summed on it by tetrahedra, which have no smearing but converge more slowly with the k-mesh. The density, the spin and orbital moments and the elements' shares have a Gaussian smearing of 0.1 eV. The PAW data and the cutoff, of 561 eV, are the defaults of the DFT code."]}, "run_times": {"this_property": ["r²SCAN single point (16 atoms, 216 k-points, spin-polarised): 18 s on 8 vCPUs (Intel Xeon).", "NumPy and SciPy, dipolar sum over the spin density: 3 s on 8 vCPUs (Intel Xeon).", "r²SCAN single point with force-theorem magnetic anisotropy, continued from the converged state (16 atoms, 216 k-points, 1,728-point k-mesh for the non-self-consistent bands, spin-polarised): 4.6 min on 8 vCPUs (Intel Xeon).", "Together these used 40 vCPU-minutes."]}}